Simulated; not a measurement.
{"series": "Core levels of the products of the adsorption of the carboxylic acids, RCOOH, on bare Si(100), with buckled dimers (p(2×2))", "what_changes": "the group R", "about": "These values are gathered from the members' own records, and the series may have further members that aren't given here. A pair of members is compared in the methods that have both. The methods disagree on it if two put it in opposite orders, each by more than any stated margin, and it's otherwise too close to tell if one is within that margin. Signs are counted likewise. A percentage is null where the mean size is within the margin. Agreement between methods doesn't show that they're right.", "quantities": [{"quantity": "O 1s binding energy from the clean face's vacuum level, in eV", "methods_and_checks": ["Plane-wave PAW DFT in VASP 6.6.1, as the difference of total energies with and without a core hole, corrected on a surface for the hole's periodic images. Each functional takes the same structure, which r²SCAN+rVV10 in our DFT code relaxed, mostly from a learned potential's proposal. Each element's binding energies are tied to one measured line, so the functionals' agreement on their size shows little, and it's their changes between members that test them. The runs have a frozen core, and on our test molecules r²SCAN's 2p shifts of Al, Si, P and S were on average 6 to 7% larger than all-electron PySCF's, by up to 0.6 eV, and some metals' were off by as large a share or more. A small shift whose initial- and final-state parts nearly cancel can be off by a larger one. A member with unlike atoms of an element gives the sort that its note names. Unless the quantity names an element, that atom can be of another element from one member to the next, as the one that binds comes first. Outside metals each face has its own zero, its vacuum level, so a change of binding energy between faces includes that of their potentials, and spectra wouldn't show it as it stands. Members can differ in their site and coverage, and their own records have the known errors."], "members": [{"member": "HCOOH", "note": "1s of O in CHO2, bonded to C, and to Si of the surface", "r²SCAN": 537.72, "HSE06": 537.65, "PBEsol": 537.7}, {"member": "CF3COOH", "note": "1s of O in C2F3O2, bonded to C, and to Si of the surface", "r²SCAN": 536.29, "HSE06": 536.23, "PBEsol": 536.35}], "agreement": {"margin": 0.1, "all methods": {"on_each_member's_sign": {"agree": 2, "disagree": 0}, "on_each_pair's_order": {"agree": 1, "disagree": 0}}, "HSE06 against r²SCAN": {"on_each_member's_sign": {"agree": 2, "disagree": 0}, "on_each_pair's_order": {"agree": 1, "disagree": 0}, "mean_difference": -0.065, "mean_absolute_difference_as_percent_of_the_mean_size": 0.0, "mean_absolute_difference_in_changes_between_members_as_percent_of_their_mean_size": 0.7}, "PBEsol against r²SCAN": {"on_each_member's_sign": {"agree": 2, "disagree": 0}, "on_each_pair's_order": {"agree": 1, "disagree": 0}, "mean_difference": 0.02, "mean_absolute_difference_as_percent_of_the_mean_size": 0.0, "mean_absolute_difference_in_changes_between_members_as_percent_of_their_mean_size": 5.6}}}, {"quantity": "shift of the named atom's line from the free molecule's, in eV", "methods_and_checks": ["Plane-wave PAW DFT in VASP 6.6.1, as the difference of total energies with and without a core hole, corrected on a surface for the hole's periodic images. Each functional takes the same structure, which r²SCAN+rVV10 in our DFT code relaxed, mostly from a learned potential's proposal. Each element's binding energies are tied to one measured line, so the functionals' agreement on their size shows little, and it's their changes between members that test them. The runs have a frozen core, and on our test molecules r²SCAN's 2p shifts of Al, Si, P and S were on average 6 to 7% larger than all-electron PySCF's, by up to 0.6 eV, and some metals' were off by as large a share or more. A small shift whose initial- and final-state parts nearly cancel can be off by a larger one. A member with unlike atoms of an element gives the sort that its note names. Unless the quantity names an element, that atom can be of another element from one member to the next, as the one that binds comes first. Outside metals each face has its own zero, its vacuum level, so a change of binding energy between faces includes that of their potentials, and spectra wouldn't show it as it stands. Members can differ in their site and coverage, and their own records have the known errors."], "members": [{"member": "HCOOH", "note": "1s of O in CHO2, bonded to C, and to Si of the surface; counted from free HCOOH's O bonded to C", "HSE06": -1.22, "PBEsol": -1.26}, {"member": "CF3COOH", "note": "1s of O in C2F3O2, bonded to C, and to Si of the surface; counted from free CF3COOH's O bonded to C", "HSE06": -3.26, "PBEsol": -3.13}]}, {"quantity": "C 1s binding energy from the clean face's vacuum level, in eV", "methods_and_checks": ["Plane-wave PAW DFT in VASP 6.6.1, as the difference of total energies with and without a core hole, corrected on a surface for the hole's periodic images. Each functional takes the same structure, which r²SCAN+rVV10 in our DFT code relaxed, mostly from a learned potential's proposal. Each element's binding energies are tied to one measured line, so the functionals' agreement on their size shows little, and it's their changes between members that test them. The runs have a frozen core, and on our test molecules r²SCAN's 2p shifts of Al, Si, P and S were on average 6 to 7% larger than all-electron PySCF's, by up to 0.6 eV, and some metals' were off by as large a share or more. A small shift whose initial- and final-state parts nearly cancel can be off by a larger one. A member with unlike atoms of an element gives the sort that its note names. Unless the quantity names an element, that atom can be of another element from one member to the next, as the one that binds comes first. Outside metals each face has its own zero, its vacuum level, so a change of binding energy between faces includes that of their potentials, and spectra wouldn't show it as it stands. Members can differ in their site and coverage, and their own records have the known errors."], "members": [{"member": "HCOOH", "note": "1s of C in CHO2, bonded to H and 2 O; its own record has a doubt. Its energy was slow to settle, probably as electrons drifted into a level that the hole pulls down, so every functional's value may include some or all of that transfer.", "r²SCAN": 293.01, "HSE06": 293.33, "PBEsol": 292.74}, {"member": "CF3COOH", "note": "1s of C in C2F3O2, bonded to 2 O and C, and to Si of the surface", "r²SCAN": 292.09, "HSE06": 292.18, "PBEsol": 292.06}], "agreement": {"margin": 0.1, "all methods": {"on_each_member's_sign": {"agree": 2, "disagree": 0}, "on_each_pair's_order": {"agree": 1, "disagree": 0}}, "HSE06 against r²SCAN": {"on_each_member's_sign": {"agree": 2, "disagree": 0}, "on_each_pair's_order": {"agree": 1, "disagree": 0}, "mean_difference": 0.205, "mean_absolute_difference_as_percent_of_the_mean_size": 0.1, "mean_absolute_difference_in_changes_between_members_as_percent_of_their_mean_size": 25.0}, "PBEsol against r²SCAN": {"on_each_member's_sign": {"agree": 2, "disagree": 0}, "on_each_pair's_order": {"agree": 1, "disagree": 0}, "mean_difference": -0.15, "mean_absolute_difference_as_percent_of_the_mean_size": 0.1, "mean_absolute_difference_in_changes_between_members_as_percent_of_their_mean_size": 26.1}}}, {"quantity": "shift from the substrate's own line, of a surface atom that the species has changed, in eV", "methods_and_checks": ["Plane-wave PAW DFT in VASP 6.6.1, as the difference of total energies with and without a core hole, corrected on a surface for the hole's periodic images. Each functional takes the same structure, which r²SCAN+rVV10 in our DFT code relaxed, mostly from a learned potential's proposal. Each element's binding energies are tied to one measured line, so the functionals' agreement on their size shows little, and it's their changes between members that test them. The runs have a frozen core, and on our test molecules r²SCAN's 2p shifts of Al, Si, P and S were on average 6 to 7% larger than all-electron PySCF's, by up to 0.6 eV, and some metals' were off by as large a share or more. A small shift whose initial- and final-state parts nearly cancel can be off by a larger one. A member with unlike atoms of an element gives the sort that its note names. Unless the quantity names an element, that atom can be of another element from one member to the next, as the one that binds comes first. Outside metals each face has its own zero, its vacuum level, so a change of binding energy between faces includes that of their potentials, and spectra wouldn't show it as it stands. Members can differ in their site and coverage, and their own records have the known errors."], "members": [{"member": "HCOOH", "note": "2p3/2 of surface Si bonded to 3 Si, and to O of the species", "r²SCAN": 0.93, "HSE06": 0.94, "PBEsol": 0.85}, {"member": "CF3COOH", "note": "2p3/2 of surface Si bonded to 3 Si, and to O of the species; the mean of 1 at 0.60 and 1 at 0.93 in r²SCAN", "r²SCAN": 0.77, "HSE06": 0.8, "PBEsol": 0.69}], "agreement": {"margin": 0.1, "all methods": {"on_each_member's_sign": {"agree": 2, "disagree": 0}, "on_each_pair's_order": {"agree": 1, "disagree": 0}}, "HSE06 against r²SCAN": {"on_each_member's_sign": {"agree": 2, "disagree": 0}, "on_each_pair's_order": {"agree": 1, "disagree": 0}, "mean_difference": 0.02, "mean_absolute_difference_as_percent_of_the_mean_size": 2.4, "mean_absolute_difference_in_changes_between_members_as_percent_of_their_mean_size": 12.5}, "PBEsol against r²SCAN": {"on_each_member's_sign": {"agree": 2, "disagree": 0}, "on_each_pair's_order": {"agree": 1, "disagree": 0}, "mean_difference": -0.08, "mean_absolute_difference_as_percent_of_the_mean_size": 9.4, "mean_absolute_difference_in_changes_between_members_as_percent_of_their_mean_size": 0.0}}}]}